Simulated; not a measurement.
{"formula": "ZrNi4Ge2", "space_group": "P4_2/mnm", "property": "plasma frequency and Fermi velocity", "method": {"name": "r²SCAN", "program": "The DFT code and BoltzTraP2 26.3.1", "known_error": "In our tests on 28 metals, its plasma frequencies missed the measured ones by 13% in the median and were mostly too high, most of all in the magnets Fe and FeSn, at 1.7 and 2.6 times the measured."}, "notes": ["BoltzTraP2 interpolated the bands from 700 irreducible k-points. The sums over the Fermi surface are at 300 K, without spin–orbit coupling. The plasma frequency is Drude's, unscreened. All electrons are taken to have one mean free path λ, which isn't calculated. Correlations that make electrons heavier are left out."], "structure": {"cell": {"a": 7.003, "c": 3.758}, "sites": [["Zr", "2a", 0, 0, 0], ["Ni", "8i", 0.1506, 0.5924, 0], ["Ge", "4f", 0.2837, 0.2837, 0]], "relaxed_in": "r²SCAN", "starting_structure": "a calculated one from the Alexandria database"}, "values": {"plasma_frequency_eV": 3.03, "rms_fermi_velocity_1e5_m_per_s": 2.52, "resistivity_times_mean_free_path_1e-16_ohm_m2": 14.5, "lowest_plasma_frequency_eV": 2.89, "highest_plasma_frequency_eV": 3.3, "resistivity_times_mean_free_path_along_best_axis_1e-16_ohm_m2": 12.6, "resistivity_times_mean_free_path_along_worst_axis_1e-16_ohm_m2": 15.6}, "ground_state": {"method": "r²SCAN", "program": "dft", "energy_above_hull_meV_per_atom": 31, "magnetic_order": "none"}, "notes_on_the_results": {"notes": ["The plasma frequency is 2.89 eV in the ab plane and 3.30 along c, with a root mean square of 3.03. On their own k-mesh, these sums have 0.73 states per eV and atom at the Fermi level.", "The resistivity times λ is 15.6 × 10⁻¹⁶ Ω m² in the ab plane and 12.6 along c, with a harmonic mean of 14.5."]}, "run_times": {"this_property": ["r²SCAN single point with band energies (14 atoms, 224 k-points, bands at 54 k-points): 27 s on 4 vCPUs (AMD EPYC).", "r²SCAN single point with band energies, 6 runs (14 atoms, 224 k-points): from 8 s (bands at 120 k-points) to 27 s (bands at 320 k-points) on 16 vCPUs (AMD EPYC), summing to 2.1 min.", "BoltzTraP2, band interpolation and Boltzmann transport, 4 runs (14 atoms, 10 bands): from 3 s (54 irreducible k-points) to 8 s (700 irreducible k-points) on 4 vCPUs (Intel Xeon), summing to 18 s.", "Together these used 37 vCPU-minutes."]}}